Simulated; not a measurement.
{"formula": "Ag2Hg2Te3O12", "space_group": "P2_1/c", "property": "refractive index and optical absorption", "method": {"name": "r²SCAN by independent particles, moved to HSE06's gap, without excitons, local fields, phonons or spin–orbit coupling", "program": "dft", "known_error": "In our tests on 54 crystals with direct gaps over 1.2 eV, it missed the refractive index measured below the gap by 3% on average, while Abbe numbers were about a quarter too high, and absorption near the edge was often only half the measured."}, "notes": ["The onsets share the error of HSE06's gap. In our tests on 80 compounds of Cu or Ag, HSE06 missed the measured gap by 0.35 eV on average, and was usually too narrow.", "The remaining notes are on the crystal's structure and ground state.", "r²SCAN puts Cu's and Ag's filled d levels too high, so such a compound's gap is typically 0.8 to 1.5 eV too narrow, and can close."], "caution": "Some of these results are doubtful; see the notes after them.", "structure": {"cell": {"a": 6.496, "b": 6.185, "c": 14.323, "beta": 113.15}, "sites": [["Ag", "4e", 0.1017, 0.1365, 0.2923], ["Hg", "4e", 0.2965, 0.5438, 0.1008], ["Te", "2a", 0, 0, 0], ["Te", "4e", 0.4081, 0.5951, 0.3933], ["O", "4e", -0.0025, 0.218, 0.4433], ["O", "4e", 0.1183, 0.6311, 0.4065], ["O", "4e", 0.2623, 0.0324, 0.7674], ["O", "4e", 0.2924, 0.061, 0.108], ["O", "4e", 0.3983, 0.614, 0.8513], ["O", "4e", 0.449, 0.1865, 0.9626]], "relaxed_in": "r²SCAN", "starting_structure": "a measured one from the Crystallography Open Database"}, "values": {"refractive_index_at_long_wavelengths": 2.1, "electronic_permittivity": 4.4, "refractive_index_at_589_nm": 2.22, "refractive_index_at_589_nm_by_polarisation": {"nearly perpendicular to the ab plane": 2.17, "along b": 2.18, "at 5° from a": 2.29}, "birefringence_at_long_wavelengths": 0.083, "birefringence_at_589_nm": 0.121, "abbe_number": null, "onset_of_direct_absorption_at_1_per_μm_eV": 1.8, "onset_above_band_gap_eV": 0.2, "onset_of_direct_absorption_at_10_per_μm_eV": 3.76, "direct_absorption_at_589_nm_per_μm": 1.6, "efficiency_of_an_ideal_solar_cell_0.5_μm_thick_by_direct_absorption_percent": 23.8}, "ground_state": {"method": "r²SCAN", "program": "dft", "energy_above_hull_meV_per_atom": 0, "magnetic_order": "none"}, "notes_on_the_results": {"notes": ["Every transition is moved up by 1.05 eV, which makes the least direct gap 1.60 eV, as in HSE06. That is also its band gap.", "The transition across r²SCAN's least direct gap, at Γ, is weak: its Kane energy 2|p|²/m is 0.07 eV, as a mean over polarisations. The first transition at that point whose mean Kane energy is 1 eV or more lies 2.75 eV higher.", "Some polarisation reaches 1 per μm at 1.63 eV, and at 2.05 eV all of them do, a spread of 0.42 eV. The first polarisation lies along b and the last at 23° from c, 90° apart.", "Up to 9 eV, the mean ε₂, smoothed by 0.1 eV, has a peak of 2.3 at 5.2 eV.", "Light of 589 nm lies above the direct gap, so the index there is the real part of a complex one, which we haven't tested and which can change fast with the wavelength. The mean index rises by 0.0056 from 656 to 486 nm, for an Abbe number of 216.2, which doesn't count, since the crystal absorbs at or near those wavelengths.", "Sunlight (AM1.5G) offers 25.4 mA/cm² above the band gap of 1.60 eV, of which a film 500 nm thick on a mirror, with no reflection at its front, absorbs 19.9. With only the radiative loss of a perfect absorber with that gap, a film's efficiency would be 23.8%. That is as uncertain as the absorption near the edge.", "The shift exceeds the gap that it corrects, so the strength of the absorption near the edge is uncertain. If p, d or f levels of Hg and Te form a band edge, spin–orbit coupling mixes them, which can brighten a weak or forbidden transition, though not one that parity forbids, and can shrink the spread between polarisations.", "Spin–orbit coupling, which is left out, narrows the least direct gap by 0.05 eV, and may move the onsets by as much.", "The remaining notes are on the crystal's structure and ground state.", "The ground state's band edges weren't searched for again with spin–orbit coupling, so its gap with that may be too wide."]}, "run_times": {"this_property": ["HSE06 single point with band energies (38 atoms, 36 k-points, bands at 4 k-points): 66 s on 32 vCPUs (AMD EPYC).", "r²SCAN single point with independent-particle optics (38 atoms, 64 k-points, 311 bands, k·p interpolation between the k-points): 67 s on 16 vCPUs (AMD EPYC).", "r²SCAN single point with independent-particle optics (38 atoms, 64 k-points, 1 k-point for the optics, 49 empty bands): 38 s on 16 vCPUs (AMD EPYC).", "Together these used 63 vCPU-minutes."]}}